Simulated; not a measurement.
{"formula": "CsBiHgBr6", "space_group": "P312", "property": "Bader charges", "method": {"name": "r²SCAN+rVV10, with Bader's analysis of the density", "program": "our DFT code", "known_error": "In our tests on over 100 crystals, our DFT code's and VASP's mean charges of an element differed by 0.01 e in the median, and by about 0.3 e at most, in perchlorates, where our DFT code's match a calculation with all the electrons."}, "notes": ["A Bader charge is not an oxidation state: in a salt it's usually smaller, and in an alloy it also counts how the atoms share the space.", "Our own script averages the atoms' charges, and gives any maximum of the density on a bond between two like atoms of a non-metal or metalloid to those atoms.", "The values leave out spin–orbit coupling.", "The remaining notes are on the crystal's structure and ground state.", "With spin–orbit coupling a gap in r²SCAN+rVV10 is usually too narrow, so it needn't be nearer the real one than the gap without."], "caution": "The crystal's structure or ground state is in some doubt; see the notes after the results.", "structure": {"cell": {"a": 7.339, "c": 7.806}, "sites": [["Cs", "1a", 0, 0, 0], ["Bi", "1d", "1/3", "2/3", 0.5], ["Hg", "1f", "2/3", "1/3", 0.5], ["Br", "6l", 0.3795, 0.0054, 0.7138]], "relaxed_in": "r²SCAN+rVV10", "starting_structure": "a calculated one from the Alexandria database"}, "values": {"mean_charges_e": {"Cs": 0.87, "Bi": 1.54, "Hg": 0.8, "Br": -0.54}, "mean_basin_volumes_Å3": {"Cs": 40.4, "Bi": 22.2, "Hg": 21.2, "Br": 41.1}}, "ground_state": {"method": "r²SCAN+rVV10", "program": "our DFT code", "energy_above_hull_meV_per_atom": 58, "magnetic_order": "none"}, "notes_on_the_results": {"notes": ["The basins leave out 9% of the cell, where the density is under 0.001 electrons per bohr³.", "The remaining notes are on the crystal's structure and ground state.", "Spin–orbit coupling narrows the gap in r²SCAN+rVV10 little, if at all. In our tests on such compounds of Pb, Bi or Po, that gap was typically 20 to 30% narrower than HSE06's, which may itself be too wide."]}, "run_times": {"this_property": ["Our DFT code, r²SCAN+rVV10 single point with Bader charges (9 atoms, 5×5×5 k-mesh): 33 s on 4 vCPUs (Intel Xeon)."]}}